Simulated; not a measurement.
{"material": "amorphous SiO₂/largely crystalline HfO₂ with an oxide layer of 50% Ga and 50% Y", "family": "dipole layers between amorphous silica and largely crystalline hafnia", "design": {"dopant": "Ga", "codopant": "Y", "share": 50}, "added_cations_1e14_per_cm2": {"Ga": 3.63, "Y": 3.63}, "method": "Learned potentials made this structure. NEP89 quenched the two films, and PET-MAD relaxed them, and then, with every mass set to 25 u, melted the middle of the stack at 5000 K, held it at 3200 K for 4.5 ps, cooled it to 1400 K in 9 ps and then to 100 K, and relaxed it. r²SCAN at 500 eV (PAW, Γ point, dipole correction) then relaxed it for up to 12 steps, towards 0.12 eV/Å. Atoms tagged 0 stayed where the potentials put them, and those tagged 2 moved as one body. The undoped stacks' and crystalline oxides' values were calculated beforehand in the DFT code, with the same PAW files. A threshold shift is the vacuum step of a blank, which is the same stack with a layer of HfO₂, less this stack's.", "check_against_measurements": "This method missed its check: for six elements, differences between mean shifts were 0.32 V off, where 0.25 was allowed and predicting no change gives 0.44. That supports a large change's direction, and not its size. The other quantities are unchecked. No measured shift was compared for Ga. Measured with Y alone, in other stacks: −0.14 V for 0.1 nm of its oxide, and −0.22 V for 0.7 nm (Zheng et al., IEEE Transactions on Electron Devices, 2022).", "limits": "There is no silicon channel, gate metal or fixed charge, and the layer was put at the interface by hand. The potentials have no explicit long-range electrostatics. PET-MAD's energies favour large dipoles more than r²SCAN's do, so it probably exaggerates differences between layers. The slab's free faces can set its gap. The melt's height is fixed by an assumed volume for each oxide, which the added thickness mostly repeats.", "note": "This is one small glass. Its step scatters from glass to glass by 0.6 to 1.2 V, depending on the layer, so only the mean of many is a prediction. A state's shares are as the DFT code divides it among the atoms, and another division would give other shares.", "zero_of_the_shifts": "The blank only adds HfO₂ to HfO₂, which should shift nothing, yet its vacuum step lies 0.26 ± 0.05 V from that of the stack with no layer, for an unknown cause. So the zero of these shifts is unsure by about that much, and those from the blank were mostly more negative than the measured ones. This layer's mean shift is negative from the blank and positive from the stack with no layer, so the calculation doesn't show which way it moves a threshold.", "threshold_shift_of_all_cells_V": {"mean": -0.249, "standard_error": 0.071, "cells": 126, "mean_from_the_stack_with_no_layer": 0.009}, "r2SCAN": {"vacuum_step_hafnia_less_silica_eV": -2.401, "slab_gap_eV": 3.849, "highest_filled_state_shares": {"O": 0.95, "Si": 0.03, "Hf": 0.0, "Ga": 0.01, "Y": 0.0}, "lowest_empty_state_shares": {"O": 0.51, "Si": 0.0, "Hf": 0.19, "Ga": 0.24, "Y": 0.05}, "threshold_shift_V": 0.402, "largest_force_left_eV_per_angstrom": 0.081, "dopants": {"Ga": {"effective_coordination_number": 3.88, "oxygen_bond_angstrom": 1.862, "share_of_its_oxygens_on_Si": 0.4, "share_of_its_oxygens_on_Hf": 0.47}, "Y": {"effective_coordination_number": 5.35, "oxygen_bond_angstrom": 2.267, "share_of_its_oxygens_on_Si": 0.17, "share_of_its_oxygens_on_Hf": 0.72}}, "Si_O_Si_bridges": 44, "oxygens_on_one_Si": 8, "O_O_bonds": 0}, "HSE06_on_that_structure": {"vacuum_step_hafnia_less_silica_eV": -2.528, "slab_gap_eV": 4.98}, "structure_from_the_learned_potentials": {"cell_angstrom": [10.5, 10.5, 29.0], "elements": "O O O O Si O O Si O O O Si O O Si O O Si O O O O O O O O O O Si O Si O Si O O Si O Si O O O O Si O Si O O Si O O Si Si Si O O Si O O O O O Si Si O Si Si O Si Si Si O O O O O O O O O O O Hf Hf O Hf Hf O O O O O O O O O O O O O Hf O Hf O Hf O O O Hf O O O O Hf O O O O O Hf O Hf O Hf Hf Hf Hf Hf Hf Hf Hf O O O Hf Hf O O Hf O O O Hf O Hf O Ga O Y O O O O O Ga Y O Ga O Y Ga O O O Y", "tags": "10111101010011110011001101001001100010001001010101010111000000010100100111211111222121211122212122222212121112221111221211211111212212222222111211111111111111111111", "positions_angstrom": [[1.366, 2.085, 9.79], [8.316, 8.392, 5.474], [5.738, 2.644, 9.452], [0.756, 10.179, 12.569], [1.595, 2.705, 11.26], [8.733, 4.231, 12.402], [6.318, 6.711, 5.296], [3.325, 4.73, 12.13], [1.421, 1.264, 5.549], [4.477, 3.64, 11.613], [6.534, 1.057, 5.974], [5.37, 5.598, 5.987], [4.125, 0.802, 10.371], [4.516, 4.976, 9.414], [8.915, 7.501, 10.867], [0.212, 2.704, 12.06], [9.181, 1.003, 5.616], [1.27, 0.757, 8.846], [7.307, 9.908, 12.594], [8.564, 1.615, 11.511], [0.269, 9.429, 5.75], [5.67, 9.144, 5.782], [8.026, 6.898, 12.142], [3.38, 7.336, 9.332], [2.613, 5.385, 7.59], [5.031, 8.347, 11.207], [7.86, 4.992, 8.152], [8.038, 2.604, 7.332], [5.429, 4.008, 10.317], [3.978, 0.631, 5.75], [2.709, 4.539, 6.206], [9.276, 6.212, 10.002], [3.627, 7.62, 10.929], [3.137, 3.019, 6.503], [5.168, 0.045, 8.048], [8.206, 8.943, 8.374], [1.01, 9.99, 9.831], [0.126, 0.5, 6.133], [1.202, 4.577, 5.614], [2.591, 0.856, 7.92], [2.054, 4.268, 11.223], [9.595, 8.329, 7.796], [6.825, 8.054, 6.057], [3.696, 6.235, 11.763], [2.78, 1.459, 6.419], [6.695, 0.348, 10.189], [8.992, 4.563, 5.812], [7.528, 5.308, 12.42], [10.44, 6.802, 5.822], [3.242, 4.618, 13.717], [10.389, 5.257, 6.295], [0.967, 9.249, 11.303], [3.793, 6.082, 8.431], [10.268, 8.142, 11.421], [9.344, 3.619, 9.916], [7.207, 0.782, 11.673], [3.939, 5.173, 5.318], [8.042, 10.459, 7.809], [7.034, 8.044, 7.686], [0.086, 0.824, 7.745], [4.993, 6.322, 7.388], [9.786, 8.22, 6.18], [7.77, 4.099, 6.802], [8.183, 8.633, 9.961], [9.235, 4.966, 9.021], [5.396, 0.965, 9.424], [6.305, 4.276, 6.144], [5.329, 0.082, 6.425], [9.281, 3.053, 11.441], [7.97, 1.132, 6.697], [10.423, 5.112, 7.929], [2.369, 8.455, 11.469], [1.502, 2.508, 14.679], [1.706, 3.298, 19.724], [5.713, 7.083, 23.65], [4.758, 9.375, 17.815], [2.834, 10.099, 15.912], [4.549, 3.642, 19.965], [4.528, 0.064, 20.084], [1.674, 8.893, 18.034], [8.475, 1.832, 21.888], [1.755, 8.829, 23.277], [4.342, 0.08, 22.177], [4.228, 1.891, 15.074], [9.589, 3.582, 22.177], [3.187, 3.841, 18.402], [5.754, 5.326, 21.694], [4.236, 10.43, 13.266], [9.827, 5.259, 18.12], [4.652, 7.178, 20.052], [8.155, 7.078, 23.703], [2.903, 0.08, 23.701], [3.226, 5.33, 21.889], [1.762, 3.621, 16.896], [0.462, 7.082, 23.649], [2.382, 5.619, 18.893], [5.713, 3.579, 23.652], [0.505, 8.828, 21.692], [2.903, 3.579, 23.704], [1.755, 5.329, 23.276], [8.154, 0.079, 23.701], [7.007, 8.828, 23.278], [2.607, 1.911, 12.25], [1.755, 1.827, 23.277], [7.14, 7.409, 19.015], [0.503, 5.33, 21.69], [9.448, 8.93, 17.963], [0.385, 8.999, 19.578], [10.107, 7.096, 19.896], [3.226, 1.831, 21.888], [8.477, 8.829, 21.888], [8.475, 5.331, 21.887], [8.747, 6.965, 17.926], [9.732, 3.492, 19.995], [9.11, 3.66, 16.016], [4.309, 4.397, 16.877], [8.154, 3.581, 23.704], [5.753, 1.822, 21.695], [0.283, 2.437, 16.187], [0.503, 1.821, 21.693], [3.271, 3.526, 15.342], [6.993, 10.475, 19.352], [7.006, 1.828, 23.279], [5.7, 8.82, 19.523], [3.192, 0.035, 18.475], [0.664, 5.152, 19.629], [0.544, 1.7, 19.578], [8.427, 3.576, 18.254], [4.34, 3.581, 22.181], [5.816, 1.901, 19.462], [2.903, 7.079, 23.702], [5.754, 8.827, 21.694], [4.168, 1.796, 18.201], [9.592, 0.08, 22.175], [7.006, 5.329, 23.279], [3.226, 8.83, 21.887], [0.463, 3.582, 23.646], [4.341, 7.082, 22.178], [5.713, 0.081, 23.65], [0.462, 0.08, 23.649], [9.625, 1.852, 17.966], [8.249, 0.235, 17.853], [7.364, 5.212, 17.425], [9.592, 7.08, 22.175], [9.696, 0.095, 19.991], [1.155, 9.992, 16.657], [10.466, 0.367, 15.62], [5.88, 5.463, 19.405], [5.872, 8.607, 14.439], [6.148, 1.754, 12.396], [8.607, 6.973, 15.876], [6.612, 4.851, 11.118], [7.07, 5.33, 13.988], [8.01, 5.15, 15.561], [2.092, 0.547, 13.932], [7.404, 10.092, 16.179], [5.486, 9.161, 12.72], [7.087, 1.978, 17.799], [5.019, 10.395, 15.615], [4.385, 1.469, 12.069], [7.056, 3.605, 19.692], [1.793, 0.056, 19.985], [1.481, 1.141, 17.725], [7.954, 8.745, 14.549]]}, "structure_after_r2SCAN": {"cell_angstrom": [10.5, 10.5, 29.0], "elements": "O O O O Si O O Si O O O Si O O Si O O Si O O O O O O O O O O Si O Si O Si O O Si O Si O O O O Si O Si O O Si O O Si Si Si O O Si O O O O O Si Si O Si Si O Si Si Si O O O O O O O O O O O Hf Hf O Hf Hf O O O O O O O O O O O O O Hf O Hf O Hf O O O Hf O O O O Hf O O O O O Hf O Hf O Hf Hf Hf Hf Hf Hf Hf Hf O O O Hf Hf O O Hf O O O Hf O Hf O Ga O Y O O O O O Ga Y O Ga O Y Ga O O O Y", "tags": "10111101010011110011001101001001100010001001010101010111000000010100100111211111222121211122212122222212121112221111221211211111212212222222111211111111111111111111", "positions_angstrom": [[1.272, 2.1, 9.754], [8.316, 8.392, 5.474], [5.598, 2.616, 9.447], [0.553, 10.237, 12.402], [1.443, 2.806, 11.175], [8.571, 4.301, 12.428], [6.318, 6.711, 5.296], [3.158, 4.77, 12.063], [1.421, 1.264, 5.549], [4.351, 3.697, 11.62], [6.534, 1.057, 5.974], [5.37, 5.598, 5.987], [4.009, 0.763, 10.357], [4.42, 4.951, 9.404], [8.868, 7.497, 10.837], [0.089, 2.791, 12.022], [9.181, 1.003, 5.616], [1.27, 0.757, 8.846], [7.11, 9.997, 12.676], [8.388, 1.706, 11.613], [0.269, 9.429, 5.75], [5.67, 9.144, 5.782], [7.902, 6.899, 12.023], [3.373, 7.343, 9.33], [2.613, 5.385, 7.59], [4.954, 8.38, 11.24], [7.86, 4.992, 8.152], [8.038, 2.604, 7.332], [5.309, 3.982, 10.298], [3.978, 0.631, 5.75], [2.709, 4.539, 6.206], [9.27, 6.226, 9.971], [3.562, 7.648, 10.925], [3.137, 3.019, 6.503], [5.168, 0.045, 8.048], [8.206, 8.943, 8.374], [1.008, 9.954, 9.765], [0.126, 0.5, 6.133], [1.202, 4.577, 5.614], [2.591, 0.856, 7.92], [1.927, 4.353, 11.076], [9.595, 8.329, 7.796], [6.825, 8.054, 6.057], [3.604, 6.268, 11.774], [2.78, 1.459, 6.419], [6.599, 0.376, 10.239], [8.992, 4.563, 5.812], [7.342, 5.363, 12.298], [10.44, 6.802, 5.822], [2.832, 4.618, 13.628], [10.389, 5.257, 6.295], [0.889, 9.229, 11.226], [3.793, 6.082, 8.431], [10.25, 8.082, 11.378], [9.266, 3.629, 9.932], [7.04, 0.847, 11.728], [3.939, 5.173, 5.318], [8.042, 10.459, 7.809], [7.034, 8.044, 7.686], [0.086, 0.824, 7.745], [4.993, 6.322, 7.388], [9.786, 8.22, 6.18], [7.77, 4.099, 6.802], [8.17, 8.672, 9.962], [9.235, 4.966, 9.021], [5.301, 0.944, 9.432], [6.305, 4.276, 6.144], [5.329, 0.082, 6.425], [9.13, 3.124, 11.467], [7.97, 1.132, 6.697], [10.423, 5.112, 7.929], [2.307, 8.488, 11.47], [0.845, 2.495, 14.608], [0.675, 3.565, 19.528], [4.637, 7.358, 23.432], [3.867, 9.618, 17.626], [2.01, 10.295, 15.836], [3.49, 3.902, 19.79], [3.466, 0.3, 19.863], [0.686, 9.089, 17.815], [7.4, 2.106, 21.669], [0.68, 9.103, 23.058], [3.266, 0.355, 21.959], [3.564, 1.969, 15.029], [8.513, 3.856, 21.959], [2.151, 4.147, 18.222], [4.678, 5.601, 21.476], [3.937, 10.489, 13.236], [8.868, 5.504, 17.924], [3.608, 7.459, 19.833], [7.079, 7.352, 23.484], [1.827, 0.354, 23.482], [2.151, 5.605, 21.67], [0.851, 3.818, 16.681], [-0.614, 7.356, 23.43], [1.346, 5.907, 18.698], [4.637, 3.854, 23.434], [-0.571, 9.102, 21.473], [1.828, 3.854, 23.486], [0.679, 5.604, 23.058], [7.078, 0.354, 23.482], [5.932, 9.103, 23.059], [2.453, 2.05, 12.194], [0.68, 2.102, 23.058], [6.111, 7.651, 18.802], [-0.572, 5.605, 21.472], [8.457, 9.178, 17.81], [-0.594, 9.247, 19.346], [9.071, 7.354, 19.686], [2.15, 2.106, 21.67], [7.402, 9.104, 21.669], [7.399, 5.605, 21.668], [7.788, 7.204, 17.789], [8.688, 3.755, 19.794], [8.305, 3.872, 15.858], [3.469, 4.626, 16.834], [7.078, 3.856, 23.486], [4.678, 2.096, 21.476], [-0.568, 2.574, 15.96], [-0.573, 2.095, 21.474], [2.569, 3.583, 15.256], [5.965, 10.78, 19.338], [5.93, 2.102, 23.06], [4.721, 9.072, 19.359], [2.232, 0.261, 18.19], [-0.364, 5.406, 19.441], [-0.423, 1.949, 19.362], [7.441, 3.838, 18.04], [3.265, 3.855, 21.962], [4.767, 2.197, 19.277], [1.828, 7.354, 23.484], [4.678, 9.102, 21.476], [3.124, 2.063, 18.015], [8.516, 0.355, 21.957], [5.93, 5.604, 23.06], [2.15, 9.104, 21.669], [-0.613, 3.856, 23.428], [3.265, 7.356, 21.959], [4.638, 0.355, 23.432], [-0.614, 0.354, 23.43], [8.684, 2.132, 17.767], [7.322, 0.538, 17.932], [6.466, 5.496, 17.161], [8.516, 7.355, 21.957], [8.68, 0.364, 19.758], [0.253, 10.144, 16.369], [9.416, 0.378, 15.41], [4.797, 5.737, 19.062], [5.552, 8.768, 14.502], [5.938, 1.792, 12.423], [7.952, 7.228, 15.758], [6.541, 4.812, 10.979], [6.608, 5.411, 13.737], [7.343, 5.434, 15.384], [1.756, 0.696, 13.772], [6.566, 10.427, 16.234], [5.271, 9.225, 12.764], [6.118, 2.217, 17.702], [4.423, 10.44, 15.546], [4.194, 1.498, 12.029], [5.998, 3.95, 19.433], [0.782, 0.312, 19.73], [0.468, 1.324, 17.448], [7.647, 9.256, 14.763]]}, "run_times": ["melt and quench of 2 cells with the learned potential PET-MAD, 64 runs (164 atoms): 1,965 to 5,488 s each on 4 vCPUs (AMD EPYC, Intel Xeon).", "r²SCAN relaxation, 127 runs (164 atoms): 103 to 983 s each on 16 vCPUs (AMD EPYC, Intel Xeon).", "HSE06 single point, 4 runs (164 atoms): 441 to 606 s each on 16 vCPUs (AMD EPYC)."]}